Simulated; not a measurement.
{"series": "Ions by the loss of X from Sb(NEt2)X2, in the gas", "what_changes": "the ligand X", "about": "These values are gathered from the members' own records, and the series may have further members that aren't given here. A pair of members is compared in the methods that have both. The methods disagree on it if two put it in opposite orders, each by more than any stated margin, and it's otherwise too close to tell if one is within that margin. Signs are counted likewise. A percentage is null where the mean size is within the margin. Agreement between methods doesn't show that they're right.", "quantities": [{"quantity": "the threshold at 0 K of dissociative attachment, with the electron on what is lost, in eV", "methods_and_checks": ["A threshold is the least energy that an electron has to bring for the parts at rest, with no barrier or resonance calculated, and a negative one means that the step gives out energy. Single points in PySCF, in a triple-zeta basis with diffuse functions (quadruple zeta for CCSD(T)), on ωB97X-D3(BJ) structures, with a shared spin–orbit shift and, unless the value is vertical, zero-point energy. A member may never have been made. Each ion has the lowest form that any start reached. Other isomers weren't searched for, and may lie lower. Thresholds of attachment aren't checked against measurements."], "members": [{"member": "e⁻ + SbH2(NEt2) → SbH(NEt2) + H⁻ (X = H)", "ωB97M-V": 1.85, "PBE0-D3(BJ)": 1.93, "r²SCAN-D4": 1.83, "B2GP-PLYP-D3(BJ)": 2.01, "CCSD(T)": 1.9}, {"member": "e⁻ + SbMe2(NEt2) → SbMe(NEt2) + CH3⁻ (X = Me)", "ωB97M-V": 2.39, "PBE0-D3(BJ)": 2.43, "r²SCAN-D4": 2.3, "B2GP-PLYP-D3(BJ)": 2.4, "CCSD(T)": 2.37}, {"member": "e⁻ + SbCl2(NEt2) → SbCl(NEt2) + Cl⁻ (X = Cl)", "ωB97M-V": -0.11, "PBE0-D3(BJ)": -0.04, "r²SCAN-D4": -0.08, "B2GP-PLYP-D3(BJ)": -0.04, "CCSD(T)": -0.03}], "agreement": {"margin": 0.05, "all methods": {"on_each_member's_sign": {"agree": 2, "disagree": 0, "too_close_to_tell": 1}, "on_each_pair's_order": {"agree": 3, "disagree": 0}}, "PBE0-D3(BJ) against ωB97M-V": {"on_each_member's_sign": {"agree": 2, "disagree": 0, "too_close_to_tell": 1}, "on_each_pair's_order": {"agree": 3, "disagree": 0}, "mean_difference": 0.0633, "mean_absolute_difference_as_percent_of_the_mean_size": 4.4, "mean_absolute_difference_in_changes_between_members_as_percent_of_their_mean_size": 1.6}, "r²SCAN-D4 against ωB97M-V": {"on_each_member's_sign": {"agree": 3, "disagree": 0}, "on_each_pair's_order": {"agree": 3, "disagree": 0}, "mean_difference": -0.0267, "mean_absolute_difference_as_percent_of_the_mean_size": 3.2, "mean_absolute_difference_in_changes_between_members_as_percent_of_their_mean_size": 4.8}, "B2GP-PLYP-D3(BJ) against ωB97M-V": {"on_each_member's_sign": {"agree": 2, "disagree": 0, "too_close_to_tell": 1}, "on_each_pair's_order": {"agree": 3, "disagree": 0}, "mean_difference": 0.08, "mean_absolute_difference_as_percent_of_the_mean_size": 5.5, "mean_absolute_difference_in_changes_between_members_as_percent_of_their_mean_size": 6.0}, "CCSD(T) against ωB97M-V": {"on_each_member's_sign": {"agree": 2, "disagree": 0, "too_close_to_tell": 1}, "on_each_pair's_order": {"agree": 3, "disagree": 0}, "mean_difference": 0.0367, "mean_absolute_difference_as_percent_of_the_mean_size": 3.4, "mean_absolute_difference_in_changes_between_members_as_percent_of_their_mean_size": 4.0}}}, {"quantity": "the threshold at 0 K of dissociative ionisation, in eV", "methods_and_checks": ["A threshold is the least energy that an electron has to bring for the parts at rest, with no barrier or resonance calculated, and a negative one means that the step gives out energy. Single points in PySCF, in a triple-zeta basis with diffuse functions (quadruple zeta for CCSD(T)), on ωB97X-D3(BJ) structures, with a shared spin–orbit shift and, unless the value is vertical, zero-point energy. A member may never have been made. Each ion has the lowest form that any start reached. Other isomers weren't searched for, and may lie lower. The check that follows covers only the members that are marked as within it. On 16 measured thresholds of dissociative ionisation (of halomethanes, three hydrides and three carbonyls), ωB97M-V is off by a mean of 0.25 eV (2.1%), which passes the limit of 3% that was set beforehand, as do its trends."], "members": [{"member": "e⁻ + SbH2(NEt2) → SbH(NEt2)⁺ + H + 2 e⁻ (X = H)", "ωB97M-V": 9.23, "PBE0-D3(BJ)": 9.09, "r²SCAN-D4": 9.08, "B2GP-PLYP-D3(BJ)": 8.97, "CCSD(T)": 9.11}, {"member": "e⁻ + SbMe2(NEt2) → SbMe(NEt2)⁺ + CH3 + 2 e⁻ (X = Me)", "ωB97M-V": 8.72, "PBE0-D3(BJ)": 8.6, "r²SCAN-D4": 8.4, "B2GP-PLYP-D3(BJ)": 8.5, "CCSD(T)": 8.61}, {"member": "e⁻ + SbCl2(NEt2) → SbCl(NEt2)⁺ + Cl + 2 e⁻ (X = Cl)", "ωB97M-V": 10.18, "PBE0-D3(BJ)": 10.1, "r²SCAN-D4": 10.06, "B2GP-PLYP-D3(BJ)": 9.99, "CCSD(T)": 10.06}], "agreement": {"margin": 0.05, "all methods": {"on_each_member's_sign": {"agree": 3, "disagree": 0}, "on_each_pair's_order": {"agree": 3, "disagree": 0}}, "PBE0-D3(BJ) against ωB97M-V": {"on_each_member's_sign": {"agree": 3, "disagree": 0}, "on_each_pair's_order": {"agree": 3, "disagree": 0}, "mean_difference": -0.113, "mean_absolute_difference_as_percent_of_the_mean_size": 1.2, "mean_absolute_difference_in_changes_between_members_as_percent_of_their_mean_size": 4.1}, "r²SCAN-D4 against ωB97M-V": {"on_each_member's_sign": {"agree": 3, "disagree": 0}, "on_each_pair's_order": {"agree": 3, "disagree": 0}, "mean_difference": -0.197, "mean_absolute_difference_as_percent_of_the_mean_size": 2.1, "mean_absolute_difference_in_changes_between_members_as_percent_of_their_mean_size": 13.7}, "B2GP-PLYP-D3(BJ) against ωB97M-V": {"on_each_member's_sign": {"agree": 3, "disagree": 0}, "on_each_pair's_order": {"agree": 3, "disagree": 0}, "mean_difference": -0.223, "mean_absolute_difference_as_percent_of_the_mean_size": 2.4, "mean_absolute_difference_in_changes_between_members_as_percent_of_their_mean_size": 4.8}, "CCSD(T) against ωB97M-V": {"on_each_member's_sign": {"agree": 3, "disagree": 0}, "on_each_pair's_order": {"agree": 3, "disagree": 0}, "mean_difference": -0.117, "mean_absolute_difference_as_percent_of_the_mean_size": 1.2, "mean_absolute_difference_in_changes_between_members_as_percent_of_their_mean_size": 0.7}}}, {"quantity": "the threshold at 0 K of dissociative attachment, with the electron on what remains, in eV", "methods_and_checks": ["A threshold is the least energy that an electron has to bring for the parts at rest, with no barrier or resonance calculated, and a negative one means that the step gives out energy. Single points in PySCF, in a triple-zeta basis with diffuse functions (quadruple zeta for CCSD(T)), on ωB97X-D3(BJ) structures, with a shared spin–orbit shift and, unless the value is vertical, zero-point energy. A member may never have been made. Each ion has the lowest form that any start reached. Other isomers weren't searched for, and may lie lower. Thresholds of attachment aren't checked against measurements."], "members": [{"member": "e⁻ + SbH2(NEt2) → SbH(NEt2)⁻ + H (X = H)", "ωB97M-V": 1.49, "PBE0-D3(BJ)": 1.47, "r²SCAN-D4": 1.49, "B2GP-PLYP-D3(BJ)": 1.49, "CCSD(T)": 1.46}, {"member": "e⁻ + SbMe2(NEt2) → SbMe(NEt2)⁻ + CH3 (X = Me)", "ωB97M-V": 1.48, "PBE0-D3(BJ)": 1.47, "r²SCAN-D4": 1.29, "B2GP-PLYP-D3(BJ)": 1.45, "CCSD(T)": 1.41}, {"member": "e⁻ + SbCl2(NEt2) → SbCl(NEt2)⁻ + Cl (X = Cl)", "ωB97M-V": 1.92, "PBE0-D3(BJ)": 2.02, "r²SCAN-D4": 2.07, "B2GP-PLYP-D3(BJ)": 1.98, "CCSD(T)": 1.91}], "agreement": {"margin": 0.05, "all methods": {"on_each_member's_sign": {"agree": 3, "disagree": 0}, "on_each_pair's_order": {"agree": 2, "disagree": 0, "too_close_to_tell": 1}}, "PBE0-D3(BJ) against ωB97M-V": {"on_each_member's_sign": {"agree": 3, "disagree": 0}, "on_each_pair's_order": {"agree": 2, "disagree": 0, "too_close_to_tell": 1}, "mean_difference": 0.0233, "mean_absolute_difference_as_percent_of_the_mean_size": 2.7, "mean_absolute_difference_in_changes_between_members_as_percent_of_their_mean_size": 27.3}, "r²SCAN-D4 against ωB97M-V": {"on_each_member's_sign": {"agree": 3, "disagree": 0}, "on_each_pair's_order": {"agree": 2, "disagree": 0, "too_close_to_tell": 1}, "mean_difference": -0.0133, "mean_absolute_difference_as_percent_of_the_mean_size": 7.0, "mean_absolute_difference_in_changes_between_members_as_percent_of_their_mean_size": 77.3}, "B2GP-PLYP-D3(BJ) against ωB97M-V": {"on_each_member's_sign": {"agree": 3, "disagree": 0}, "on_each_pair's_order": {"agree": 2, "disagree": 0, "too_close_to_tell": 1}, "mean_difference": 0.01, "mean_absolute_difference_as_percent_of_the_mean_size": 1.8, "mean_absolute_difference_in_changes_between_members_as_percent_of_their_mean_size": 20.5}, "CCSD(T) against ωB97M-V": {"on_each_member's_sign": {"agree": 3, "disagree": 0}, "on_each_pair's_order": {"agree": 2, "disagree": 0, "too_close_to_tell": 1}, "mean_difference": -0.0367, "mean_absolute_difference_as_percent_of_the_mean_size": 2.2, "mean_absolute_difference_in_changes_between_members_as_percent_of_their_mean_size": 13.6}}}]}